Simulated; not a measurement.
{"formula": "BN", "space_group": "P6_3/mmc", "property": "point defect", "of": {"defect": "Ni on B's site"}, "method": {"name": "r²SCAN+rVV10 supercell at one k-point, searched from several starting structures in PBEsol, corrected for its size, and set against HSE06's band edges, with the energies of the states that are stable or nearly so from a larger supercell of 200 atoms", "program": "VASP 6.6.1, with our DFT code for the band edges and the permittivity, and pydefect 0.10.1 for the correction", "known_error": "Twenty-nine levels of Ti to Cu, nearly all in tetrahedral semiconductors, were 0.2 eV from measured ones on average, but both in gaps of over 3.5 eV were 0.8 too high; formation energies were 0.5 eV off for Schottky and Frenkel pairs, nearly all in halides, and a like calculation of neutral oxygen vacancies was 0.8 eV off; those tests had no larger supercell. This method failed a later check on 3d metals on a host atom's site, though it would have passed without the cases in Ge. It missed 8 of 35 measured levels, and we allowed at most a fifth. With each missed one put at a band edge, it was off by 19% of the gap on average, and a guess of mid-gap by 23%. That leaves out 10 more, which it hadn't been run for. Of the 19 in hosts other than Ge it missed 1, and was off by 10%, against that guess's 24%."}, "notes": ["Charges from +3 to −3 were calculated, in a supercell of 96 atoms whose images lie 9.9 Å apart. There, at one mean-value k-point, away from Γ, VASP relaxed 32 defect structures with PBEsol, and then, with r²SCAN+rVV10, the best at each charge that the defect held. A relaxation stops, often at its first step in the second functional, once it is predicted to gain under 4 meV more in the first or 8 meV in the second, and that gain is counted. One that runs out of steps may have up to 50 meV left. The size correction (after Kumagai and Oba) uses a static permittivity of 3.2 to 6.3 by axis.", "The remaining notes are on the crystal's structure and ground state.", "The gap in r²SCAN+rVV10 is typically 20 to 30% too narrow, by our tests."], "caution": "Some of these results are doubtful; see the notes after them.", "values": {"host_band_gap_eV": 5.52, "stable_charges": [1, 0, -1, -2], "transition_levels": [{"charges": "+1/0", "above_valence_band_eV": 1.03, "below_conduction_band_eV": 4.49}, {"charges": "0/-1", "above_valence_band_eV": 2.71, "below_conduction_band_eV": 2.81}, {"charges": "-1/-2", "above_valence_band_eV": 5.22, "below_conduction_band_eV": 0.3}], "formation_energy_with_fermi_level_at_valence_band_top_eV": {"+1": 4.12, "0": 5.16, "-1": 7.87, "-2": 13.09, "-3": 19.24}, "formation_energy_with_fermi_level_in_mid_gap_eV": 5.11, "growth_for_these_energies": {"favours_the_defect": "most", "chemical_potentials_from_elements_at_0_K_eV": {"Ni": 0.0, "B": -1.79}, "in_equilibrium_with": ["N₂ gas at 1000 K and 1 bar", "elemental Ni"]}, "unpaired_electrons": {"+1": null, "0": null, "-1": 2, "-2": 1}, "capture_of_a_carrier": {"charge_before": 0, "captures": "electron", "zero_phonon_line_eV": 2.8, "relaxation_energy_eV": 0.38, "mean_phonon_energy_meV": 122, "huang_rhys_factor": null, "classical_barrier_to_nonradiative_capture_eV": 3.89, "emission_peak_if_radiative_eV": 2.43, "emission_width_at_300_K_eV": 0.51}}, "structure": {"cell": {"a": 2.501, "c": 6.526}, "sites": [["B", "2c", "1/3", "2/3", 0.25], ["N", "2d", "1/3", "2/3", 0.75]], "relaxed_in": "r²SCAN+rVV10", "starting_structure": "a measured one from the Crystallography Open Database"}, "ground_state": {"method": "r²SCAN+rVV10", "program": "our DFT code", "energy_above_hull_meV_per_atom": 0, "magnetic_order": "none"}, "notes_on_the_results": {"notes": ["Aligned by the mean electrostatic potential, HSE06's valence-band top lies 0.54 eV below r²SCAN+rVV10's, and its conduction-band bottom 0.23 eV above r²SCAN+rVV10's, whose gap is 4.76 eV with the supercell's settings. Unless it is said below, a deep level stays put while those edges move, so its depth changes by that edge's shift.", "With r²SCAN+rVV10, VASP also relaxed the states that are stable or nearly so in a larger supercell, of 200 atoms whose images lie 12.5 Å apart, and corrected them likewise. That changed their energies by −0.01 eV at +1, +0.02 eV at 0, +0.06 eV at −1 and +0.01 eV at −2. The results include those changes, while the structures, the relaxation that follows a capture and any other state's energy are the first cell's. Counting from the valence-band top, the first cell alone gave (+1/0) at 1.01 eV; (0/−1) at 2.68 eV; (−1/−2) at 5.26 eV.", "At a charge of −1, with two unpaired electrons and 75% of the atoms' spin on one Ni, it has 4 N at 1.84 to 2.17 Å, where B had 3 N at 1.44 Å, and lies 1.2 Å off the site. At a charge of −2, with one unpaired electron and 74% of the atoms' spin on one Ni, it has 4 N at 1.90 to 2.04 Å and 2 B at 2.21 to 2.25 Å, where B had 3 N at 1.44 Å, and lies 1.4 Å off the site. At a charge of 0, with three unpaired electrons and 63% of the atoms' spin on one Ni, it has 4 N at 1.81 to 2.08 Å, where B had 3 N at 1.44 Å, and lies 1.1 Å off the site. At a charge of +1, it has 3 N at 1.77 Å, where B had 3 N at 1.44 Å, and lies 1.0 Å off the site.", "At a charge of 0 the defect can capture an electron from the conduction-band bottom, which frees 2.80 eV. The atoms then move, by 2.4 amu^½ Å in mass-weighted distance, and give 0.38 eV to phonons, so the emission peaks at 2.43 eV. Of that relaxation, 0.13 eV is the correction for the cell's size, mostly for the ions' polarisation beyond it. The motion and its forces are only those within the cell. By the forces that set off that motion, the phonons' mean energy is 122 meV, and so the Huang–Rhys factor is 3.1. That makes the band 0.51 eV wide at half its height in the cold, and 0.51 eV at 300 K. The two states' parabolas cross 3.9 eV up, which is the classical barrier to capture without light. Any error in HSE06's gap passes into these energies. Stiff modes rule the phonons' mean energy, and far softer ones the atoms' motion, so that Huang–Rhys factor can't be trusted. This isn't the light of a transition within Ni's own d or f shells, which wasn't calculated. In our tests in GaN, this method's emission peaks were 0.15 to 0.9 eV too low.", "At a charge of −1 and −2 at least one starting structure didn't settle, or rearranged the whole cell, and is left out. Where Ni has a partly filled d or f shell, its levels are less sure, since r²SCAN misplaces such a shell. The spin isn't settled, since in the first supercell, with two unpaired electrons the charge of +1 lies only about 0.15 eV higher than with none; and with one unpaired electron the charge of 0 lies only about 0.03 eV higher than with three.", "These numbers aren't settled, and are only for information. With the Fermi level at the valence-band top, the formation energy came out at 4.74 eV at a charge of +2.", "N₂ is taken as no richer than at 1000 K and 1 bar, and all else is at 0 K. The supercell's shape and volume were held, and the strain around this Ni reaches its images, so the formation energies may be too high or too low.", "The size correction reaches 3.1 eV in the first supercell, so the energy at a charge of −3 is less sure. Only the nearest neighbours are listed, so longer bonds may be left out. HSE06 often makes so wide a gap too narrow, by a few tenths of an eV or, in the widest, by over 2 eV, so levels may lie further from one edge or both than is given, and one just inside the true gap may be missed. The edges' error also passes into the formation energies of charged states, and of those with a shallow or localised carrier.", "The functionals r²SCAN+rVV10 and HSE06 agree that this defect can turn positive (a donor level) or negative (an acceptor level), and that it is stable at a charge of +1, 0, −1 and −2. A level counts here however deep it is, and needn't dope the crystal. The defect has no settled list of charges in DD-RSH-CAM. Of the levels that can be compared, (0/−1) differs most: r²SCAN+rVV10, HSE06 and DD-RSH-CAM put it 49%, 44% and 41% of the way up their gaps, and differ by 8% of the gap. Levels that aren't settled in DD-RSH-CAM are left out of this comparison, and the functionals may differ more on those. These results aren't independent: each hybrid starts from r²SCAN+rVV10's structures and spins and tries no other charge, and r²SCAN+rVV10 takes HSE06's band edges.", "Across a series of dopants on B's site in this crystal, r²SCAN+rVV10, HSE06 and DD-RSH-CAM mostly agree on the trend of the levels that all three give as values. Among 12 dopants, 66 pairs of those levels have the same charges and lie at least 5% of the gap apart in some functional, and all three put 54 of these pairs in the same order. That leaves out any level that one of them doesn't settle, on which they may agree less. On whether a dopant can turn positive, negative, both or neither anywhere in the gap, they agree for 9 of the 9 whose stable charges all three give."]}, "run_times": {"this_property": ["Our DFT code, r²SCAN single point, 2 runs (4 atoms): 3 s (324 k-points) and 7 s (1,350 k-points) on 4 vCPUs.", "Our DFT code, r²SCAN single point with band energies, 4 runs (4 atoms): from 2 s (720 k-points, bands at 4 k-points) to 4 s (324 k-points, bands at 140 k-points) on 4 vCPUs, summing to 12 s.", "Our DFT code, HSE06 single point with band energies (4 atoms, 192 k-points, bands at 6 k-points): 12 s on 16 vCPUs (AMD EPYC).", "Our DFT code, r²SCAN DFPT Γ-point phonons, permittivity and Born charges with their ground state (4 atoms, 324 k-points, further k-points of its own for the field's response): 8 s on 4 vCPUs (Intel Xeon 6975P-C).", "pydefect, finite-size charge corrections, 41 runs: 2 to 3 s each on 4 vCPUs (AMD EPYC), summing to 97 s.", "Its runs, timed or not, include those on the perfect crystal, and any on an element, but not those behind its hull of competing phases."]}}